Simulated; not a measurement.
{"formula": "AgCrO4", "space_group": "P2_1/c", "property": "relaxed structure and formation energy", "method": {"name": "r²SCAN", "program": "dft", "known_error": "On oxides and halides in our tests, it missed measured formation enthalpies by 0.07 eV per atom and volumes by 1% on average. Its competing phases and elements may have used any of our builds. Put on one zero, their energies agreed within 0.13 meV per atom in nine of ten, but about one magnetic run in fifty ended in another state."}, "notes": ["The hull is built from a list of measured and predicted phases of these elements, in the same method. Most of those were relaxed by a learned potential and then loosely by DFT, which in a few left the potential's cell as it was.", "In our tests the cohesive energies of 22 transition metals missed by 0.4 eV per atom on average, and a compound carries its elements' errors in proportion.", "A label such as O1 counts that element's sites, in the structure's order.", "The formation energy is relative to fcc Ag, antiferromagnetic bcc Cr and O₂ molecules.", "r²SCAN can choose the wrong magnetic order, or give one to a crystal that really has none."], "caution": "Some of these results are doubtful; see the notes after them.", "structure": {"cell": {"a": 5.336, "b": 8.566, "c": 8.67, "beta": 120.44}, "sites": [["Ag", "4e", 0.0489, 0.0029, 0.3215], ["Cr", "4e", 0.3482, 0.7048, 0.6137], ["O", "4e", 0.185, 0.6136, 0.0711], ["O", "4e", 0.165, 0.5938, 0.4404], ["O", "4e", 0.3228, 0.2252, 0.8415], ["O", "4e", 0.3497, 0.6289, 0.7883]], "relaxed_in": "r²SCAN", "before_relaxation": {"source": "a calculated one from the Materials Project", "space_group": "P2_1/c", "cell": {"a": 5.508, "b": 8.369, "c": 8.833, "beta": 124.97}, "sites": [["Ag", "4e", 0.0846, 0.0281, 0.3361], ["Cr", "4e", 0.3903, 0.6874, 0.6566], ["O", "4e", 0.1858, 0.6395, 0.0924], ["O", "4e", 0.2304, 0.5582, 0.4869], ["O", "4e", 0.2711, 0.2261, 0.7855], ["O", "4e", 0.4171, 0.6063, 0.8416]]}}, "values": {"formation_energy_eV_per_atom": -1.207, "energy_above_hull_meV_per_atom": 61, "cohesive_energy_eV_per_atom": 4.16, "band_gap_eV": 0.42, "gap_is_direct": false, "least_direct_gap_eV": 0.47, "density_g_per_cm3": 4.35, "volume_Å3_per_atom": 14.23, "magnetic_order": "antiferromagnetic", "kind_of_order_is_decided_in_this_method": true, "net_moment_μB_per_formula_unit": 0.0, "dimensions_of_bonding": 3, "is_polar": false, "nearest_neighbours_Å": {"Cr–O": 1.6, "Ag–O": 2.1}, "neighbours": {"Ag": "6 O (4 at 2.10 to 2.15 and 2 at 2.63 to 2.71 Å)", "Cr": "4 O at 1.60 to 1.73 Å [CrO₄ tetrahedron]", "O1": "1 Cr at 1.73 Å and 2 Ag at 2.12 and 2.15 Å", "O2": "1 Cr at 1.62 Å and 1 Ag at 2.11 Å (Cr–O–Ag 163°)", "O3": "1 Cr at 1.60 Å and 2 Ag at 2.63 and 2.71 Å", "O4": "1 Cr at 1.64 Å and 1 Ag at 2.10 Å (Cr–O–Ag 134°)"}, "shortest_distances_of_other_pairs_Å": {"Ag–Cr": 3.38, "Ag–Ag": 3.39}, "lowest_mixture_of_other_formulas": [{"formula": "Ag2Cr2O7", "space_group": "P-1", "share_of_atoms": 0.917, "formation_energy_eV_per_atom": -1.38, "structure_is_from": "the Materials Project"}, {"formula": "O2", "space_group": "C2/m", "share_of_atoms": 0.083, "formation_energy_eV_per_atom": -0.028, "structure_is_from": "the Materials Project"}], "energy_above_that_mixture_meV_per_atom": 61}, "notes_on_the_results": {"notes": ["DFT reaches this structure both by itself and after a learned potential has taken the relaxation's first steps. No distortion of lower symmetry was looked for, except any that an order of spins or orbitals brings, so the crystal may be unstable against one.", "The crystal's relaxation moved far from the starting structure.", "Through its 6 O, Ag shares an edge with 1 Ag, and corners with 2 Ag (Ag–O–Ag 112°) and 6 Cr. Through its 4 O, Cr shares corners with 6 Ag.", "Another structure of this formula, one from the Materials Project in space group Cmcm, lies 7 meV per atom below the crystal. That structure has a formation energy of −1.214 eV per atom and 13.9 Å³ per atom, and is listed with 12 atoms in its primitive cell. On its own mesh of k-points, that structure's gap is zero in r²SCAN (a full calculation may find another magnetic order, and a gap that differs by about 1 eV).", "The band gap is indirect, from a point near k = (0.45, 0, −0.77) to Γ. The least direct gap lies at the zone-boundary point k = (0.5, 0, 0). Here k is in the reciprocal axes of the conventional cell.", "Without a U, the gap in r²SCAN of a compound with moments on an open d shell can be several times too narrow."]}, "run_times": {"relaxation_and_ground_state": ["The learned potential PET-OMat, first guess at the structure, which DFT may not use (24 atoms): 8 s on 4 vCPUs (AMD EPYC).", "r²SCAN single point, 4 runs (24 atoms): from 21 s (60 k-points, light settings) to 38 s (24 k-points, spin-polarised) on 4 vCPUs (Intel Xeon), summing to 1.7 min.", "r²SCAN single point, 49 runs (spin-polarised): from 10 s (24 atoms, 60 k-points, light settings) to 64 s (24 atoms, 280 k-points) on 16 vCPUs, summing to 20 min.", "r²SCAN relaxation, 20 runs: from 25 s (24 atoms, 120 k-points, spin-polarised, 2 steps) to 3.1 min (48 atoms, 150 k-points, spin-polarised, 2 steps) on 16 vCPUs, summing to 25 min.", "r²SCAN single point with band energies, 2 runs (24 atoms, 120 k-points, spin-polarised): 2.0 min (bands at 40 k-points) and 2.6 min (bands at 145 k-points) on 16 vCPUs (Intel Xeon).", "Together these used 13 vCPU-hours."]}}